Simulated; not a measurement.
{"formula": "Y2PtSi", "space_group": "P2_1/m", "property": "relaxed structure and formation energy", "method": {"name": "r²SCAN", "program": "dft", "known_error": "On alloys and other crystals with few anions or none in our tests, it missed measured formation enthalpies by 0.05 eV per atom and volumes by 1.5% on average. Its competing phases and elements may have used any of our builds. Put on one zero, their energies agreed within 0.13 meV per atom in nine of ten, but about one magnetic run in fifty ended in another state."}, "notes": ["A learned potential took the relaxation's first steps, and DFT finished it. No distortion of lower symmetry was looked for, except any that an order of spins or orbitals brings, so the crystal may be unstable against one.", "The values with spin–orbit coupling rest on a further run, with no atom moved. All the others leave it out.", "The hull is built from a list of measured and predicted phases of these elements, in the same method. Most of those were relaxed by a learned potential and then loosely by DFT, which in a few left the potential's cell as it was.", "In our tests the cohesive energies of 22 transition metals missed by 0.4 eV per atom on average, and a compound carries its elements' errors in proportion.", "The states at the Fermi level are averaged over about 0.1 eV.", "A label such as Y1 counts that element's sites, in the structure's order.", "The formation energy is relative to hcp Y (ferromagnetic in r²SCAN, unlike the real metal; the moments lower that metal by about 40 meV per Y atom), fcc Pt and diamond Si."], "values": {"formation_energy_eV_per_atom": -1.126, "energy_above_hull_meV_per_atom": 0, "cohesive_energy_eV_per_atom": 5.77, "band_gap_eV": 0.0, "states_at_fermi_level_per_eV_per_atom": 0.26, "unenhanced_sommerfeld_coefficient_mJ_per_K2_per_mol_of_atoms": 0.6, "density_g_per_cm3": 7.4, "volume_Å3_per_atom": 22.51, "magnetic_order": "none", "formation_energy_with_spin_orbit_eV_per_atom": -1.117, "band_gap_with_spin_orbit_eV": 0.0, "states_at_fermi_level_with_spin_orbit_per_eV_per_atom": 0.27, "dimensions_of_bonding": 3, "is_polar": false, "nearest_neighbours_Å": {"Pt–Si": 2.67, "Y–Pt": 2.92}, "neighbours": {"Y1": "4 Pt (2 at 2.93, 1 at 3.09 and 1 at 3.12 Å), 3 Si (2 at 3.03 and 1 at 3.04 Å) and 7 Y at 3.64 to 3.75 Å", "Y2": "3 Pt (2 at 2.92 and 1 at 3.06 Å), 4 Si (3 at 3.03 and 1 at 3.04 Å) and 5 Y (2 at 3.68, 2 at 3.71 and 1 at 3.75 Å)", "Pt": "2 Si at 2.67 Å and 7 Y at 2.92 to 3.12 Å", "Si": "2 Pt at 2.67 Å (105° apart) and 7 Y (5 at 3.03 and 2 at 3.04 Å)"}, "lowest_mixture_of_other_formulas": [{"formula": "YPt", "space_group": "Pnma", "share_of_atoms": 0.5, "formation_energy_eV_per_atom": -1.351, "structure_is_from": "the Materials Project"}, {"formula": "YSi", "space_group": "Cmcm", "share_of_atoms": 0.5, "formation_energy_eV_per_atom": -0.9, "structure_is_from": "the Materials Project"}], "energy_above_that_mixture_meV_per_atom": 0}, "structure": {"cell": {"a": 5.769, "b": 4.224, "c": 7.894, "beta": 110.59}, "sites": [["Y", "2e", 0.2172, 0.25, 0.4406], ["Y", "2e", 0.2216, 0.25, 0.9163], ["Pt", "2e", 0.6394, 0.25, 0.2855], ["Si", "2e", 0.662, 0.25, 0.7907]], "relaxed_in": "r²SCAN", "before_relaxation": {"source": "a calculated one from the Alexandria database", "space_group": "P2_1/m", "cell": {"a": 5.778, "b": 4.244, "c": 7.874, "beta": 110.44}, "sites": [["Y", "2e", 0.2159, 0.25, 0.4387], ["Y", "2e", 0.2193, 0.25, 0.9169], ["Pt", "2e", 0.6405, 0.25, 0.2856], ["Si", "2e", 0.662, 0.25, 0.791]]}}, "notes_on_the_results": {"notes": ["Another structure of this formula, one from Alexandria in space group Amm2, lies 5 meV per atom above the crystal, which counts as a tie, and has nearly the same volume.", "No lower state came from starting with parallel spins.", "Its electrons could fill whole bands, but these overlap the next by at least 0.85 eV."]}, "run_times": {"relaxation_and_ground_state": ["The learned potential PET-MAD, first guess at the structure, which DFT may not use (8 atoms): 13 s on 4 vCPUs (Intel Xeon).", "r²SCAN single point, 4 runs (8 atoms): from 11 s (200 k-points, light settings) to 20 s (200 k-points, spin-polarised, light settings) on 4 vCPUs (AMD EPYC), summing to 62 s.", "r²SCAN single point (8 atoms, 490 k-points): 10 s on 16 vCPUs (AMD EPYC).", "r²SCAN relaxation (8 atoms, 240 k-points, 5 steps): 11 s on 16 vCPUs (AMD EPYC).", "r²SCAN single point with band energies (8 atoms, 240 k-points, bands at 344 k-points): 10 s on 16 vCPUs (AMD EPYC).", "r²SCAN single point with density of states (8 atoms, 96 k-points, 768-point k-mesh for the density of states): 8 s on 16 vCPUs (AMD EPYC).", "r²SCAN+SOC single point with density of states (8 atoms, 96 k-points, 768-point k-mesh for the density of states): 22 s on 16 vCPUs (AMD EPYC).", "Together these used 21 vCPU-minutes."]}}